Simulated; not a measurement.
{"formula": "SrTa4O11", "space_group": "P6_322", "property": "Seebeck coefficient against doping and temperature", "of": {"carriers": "electrons"}, "method": {"name": "Boltzmann equation at a constant relaxation time, on r²SCAN's bands with spin–orbit coupling", "program": "The DFT code and BoltzTraP2 26.3.1", "known_error": "In our only tests with gaps over 1 eV in r²SCAN, on three oxides and TiCoSb, whose gaps reach 2.2 eV, it fell short of all 14 measured coefficients, typically by a third. Our checks add no k-points between the lines that a note describes, so a value can occasionally be off by several times what they show, above all where many bands cross near an edge, as in a supercell."}, "notes": ["Each mass is that of one parabolic band with as many electrons and the same conductivity or Seebeck coefficient.", "The values without an axis are for grains of all orientations side by side.", "While one sign of carrier conducts, the coefficient depends on how the relaxation time changes with energy, and not on its length. The second set of values has scattering in proportion to the density of states, which in doped crystals missed measurements by more, nearly always falling short, and sometimes had the wrong sign.", "The highest power factor is sought among the dopings of 10¹⁷ to 10²¹ per cm³ that give the coefficient the carriers' own sign, and leave the Fermi level within 0.5 eV of the gap.", "Doping only moves the Fermi level in the static crystal's bands, which is crude at 10²¹ per cm³. Phonon drag and polarons are left out, and whether the crystal can be so doped or so heated isn't calculated.", "The remaining notes are on the crystal's structure and ground state.", "In a wide-gap oxide of Ti, V, Nb, Ta, Mo or W, the gap in r²SCAN is typically 0 to 15% below the measured edge of absorption, by our tests.", "With spin–orbit coupling a gap in r²SCAN is usually too narrow, so it needn't be nearer the real one than the gap without."], "structure": {"cell": {"a": 6.263, "c": 12.356}, "sites": [["Sr", "2c", "1/3", "2/3", 0.25], ["Ta", "2d", "1/3", "2/3", 0.75], ["Ta", "6g", 0.6433, 0, 0], ["O", "4f", "1/3", "2/3", 0.0342], ["O", "6g", 0.2448, 0, 0], ["O", "12i", 0.0624, 0.4344, 0.6542]], "relaxed_in": "r²SCAN", "starting_structure": "a measured one from the Crystallography Open Database"}, "values": {"net_doping_per_cm3": [1e+18, 1e+19, 1e+20, 1e+21], "seebeck_coefficient_microvolt_per_K": {"300 K": [-626, -428, -238, -76], "600 K": [-713, -515, -318, -132], "900 K": [-762, -564, -367, -176]}, "seebeck_coefficient_with_scattering_by_density_of_states_microvolt_per_K": {"300 K": [-554, -357, -168, -20], "600 K": [-654, -456, -260, -84], "900 K": [-716, -518, -321, -139]}, "seebeck_coefficient_by_axis_microvolt_per_K": {"a": {"300 K": [-616, -418, -226, -63], "600 K": [-700, -502, -305, -119], "900 K": [-746, -548, -350, -158]}, "c": {"300 K": [-632, -434, -245, -83], "600 K": [-721, -522, -326, -138], "900 K": [-771, -572, -375, -184]}}, "conductivity_over_relaxation_time_1e18_per_ohm_m_s": {"300 K": [0.014, 0.14, 1.3, 9.2], "600 K": [0.0086, 0.086, 0.83, 6.5], "900 K": [0.0062, 0.062, 0.6, 5.1]}, "conductivity_over_relaxation_time_by_axis_1e18_per_ohm_m_s": {"a": {"300 K": [0.0082, 0.081, 0.77, 4.6], "600 K": [0.0046, 0.046, 0.44, 3.2], "900 K": [0.0031, 0.031, 0.3, 2.4]}, "c": {"300 K": [0.025, 0.25, 2.4, 18], "600 K": [0.017, 0.17, 1.6, 13], "900 K": [0.012, 0.12, 1.2, 11]}}, "fermi_level_above_the_conduction_band_bottom_eV": {"300 K": [-0.12, -0.06, 0.0, 0.09], "600 K": [-0.32, -0.2, -0.08, 0.06], "900 K": [-0.54, -0.36, -0.18, 0.02]}, "conductivity_mass_in_electron_masses": {"300 K": [2.0, 2.0, 2.1, 3.1], "600 K": [3.3, 3.3, 3.4, 4.3], "900 K": [4.6, 4.6, 4.7, 5.5]}, "seebeck_mass_in_electron_masses": {"300 K": [2.8, 2.8, 2.8, 2.6], "600 K": [2.7, 2.7, 2.7, 2.5], "900 K": [2.7, 2.7, 2.7, 2.6]}, "highest_power_factor_over_relaxation_time_1e10_W_per_m_K2_s": {"300 K": 8.8, "600 K": 13, "900 K": 16}, "doping_at_that_power_factor_per_cm3": {"300 K": 3e+20, "600 K": 5e+20, "900 K": 9e+20}, "seebeck_coefficient_at_that_power_factor_microvolt_per_K": {"300 K": -161, "600 K": -185, "900 K": -185}, "gap_of_these_bands_eV": 3.84}, "ground_state": {"method": "r²SCAN", "program": "dft", "energy_above_hull_meV_per_atom": 0, "magnetic_order": "none"}, "notes_on_the_results": {"notes": ["The bands have a gap of 3.84 eV, against a gap of 4.05 eV without spin–orbit coupling.", "The sums count the calculated bands' states within 1.2 eV of the band edges, with BoltzTraP2's limit on the Fermi function's argument (fd._FD_XMAX) set to 60. For the second set, our script finds the mean squared velocity at each energy in bins of 0.005 meV, on up to eight randomly shifted k-meshes.", "BoltzTraP2 interpolated the bands from 161 k-points that symmetry leaves distinct, and misses further points near the edges by about 3 meV. The crystal's lattice planes lie up to 12.4 Å apart, so each k-point near a band edge was put on a line of 12 across the zone, at right angles to those planes. As a check, the sums were repeated with lines of half as many, and with a Fourier series that is smoother from one line to the next, each time with other random shifts. That changes the given tables of Seebeck coefficients and conductivities by 5% or less, with a coefficient's size taken as at least 86 μV/K and at most 500."]}, "run_times": {"this_property": ["r²SCAN+SOC single point with band energies, 4 runs (32 atoms, 32 k-points): from 39 s (bands at 14 k-points) to 4.3 min (bands at 111 k-points) on 16 vCPUs, summing to 7.5 min.", "BoltzTraP2, band interpolation and Boltzmann transport, 3 runs (32 atoms, 56 bands): from 62 s to 64 s (both of those: 161 irreducible k-points) on 4 vCPUs (AMD EPYC), summing to 3.1 min.", "Together these used 2.2 vCPU-hours."]}}